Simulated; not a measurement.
{"formula": "SrTiO3", "space_group": "I4/mcm", "property": "surface energy and band edges", "of": {"face": "(1 0 0)", "termination": "O, with SrTiO at 1.29 Å beneath it as cut"}, "method": {"name": "r²SCAN on a slab, with HSE06 for the band edges that are marked so", "program": "dft", "known_error": "In our tests on ten faces, ionisation energies were on average 0.4 eV off in HSE06 and 0.8 in r²SCAN, and up to 1.1 and 1.7 too low (MgO), and seven faces' affinities 0.3 and 0.4 eV off on average, and up to 0.9 and 1.2; the surface energy is untested."}, "notes": ["The cut parts a slightly buckled plane of atoms, and a face that ends in the whole plane can have very different values.", "The cut breaks 27.8 Sr–O (2.76 to 2.86 Å) and 9.3 Ti–O (1.96 Å) bonds per nm², for the two new faces together.", "The slab is bare and stoichiometric. A learned potential (PET-OMat) chose its cut and starting positions, from which r²SCAN relaxed it, with its middle held. A reconstruction may have been missed.", "The remaining notes are on the crystal's structure and ground state.", "The gap in r²SCAN is typically 20 to 30% too narrow, by our tests."], "caution": "Some of these results are doubtful; see the notes after them.", "structure": {"cell": {"a": 5.518, "c": 7.827}, "sites": [["Sr", "4b", 0, 0.5, 0.25], ["Ti", "4c", 0, 0, 0], ["O", "4a", 0, 0, 0.25], ["O", "8h", 0.2333, 0.7333, 0]], "relaxed_in": "r²SCAN", "starting_structure": "a calculated one from the Materials Project", "slab": {"atoms": 60, "thickness_A": 16.6, "surface_cell": {"a": 5.52, "b": 7.83, "gamma": 90.0}}}, "values": {"surface_energy_J_per_m2": 1.23, "ionisation_energy_eV": 6.4, "electron_affinity_eV": 4.09, "ionisation_energy_hse06_eV": 7.11, "electron_affinity_hse06_eV": 3.72, "gap_at_face_eV": 2.31, "tensile_surface_stress_averaged_over_directions_N_per_m": -0.2, "outer_atoms_move_out_from_slab_middle_A": {"O": -0.25}}, "measured": ["Measured on SrTiO3 (perovskite, Pm-3m): electron affinity 4.1 eV (single crystal).", "Measured on SrTiO3 (cubic perovskite, Pm-3m): ionisation energy 7.5 eV ((001) face, photoelectron spectroscopy)."], "ground_state": {"method": "r²SCAN", "program": "dft", "energy_above_hull_meV_per_atom": 0, "magnetic_order": "none"}, "notes_on_the_results": {"notes": ["The surface stress isn't converged with thickness: a thinner slab gives -0.6 N/m."]}, "run_times": {"this_property": ["The learned potential PET-OMat, first guess at the structure, which DFT may not use (10 atoms): 7 s on 4 vCPUs (Intel Xeon).", "The learned potential PET-OMat, screening and relaxations of candidate slabs, 3 runs (at most 128 atoms): from 55 s (1 face) to 6.9 min (12 faces) on 16 vCPUs (Intel Xeon), summing to 9.2 min.", "r²SCAN relaxation in a fixed cell, 5 runs (cell with vacuum): from 16 s (50 atoms, 9 k-points, 5 steps) to 89 s (100 atoms, 6 k-points, 11 steps) on 16 vCPUs (AMD EPYC), summing to 3.0 min.", "r²SCAN relaxation in a fixed cell (30 atoms, 9 k-points, cell with vacuum, 5 steps): 31 s on 4 vCPUs (AMD EPYC).", "r²SCAN single point, 9 runs: from 7 s (10 atoms, 108 k-points) to 40 s (50 atoms, 16 k-points, cell with vacuum) on 4 vCPUs (AMD EPYC), summing to 3.2 min.", "r²SCAN single point, 5 runs (cell with vacuum): from 14 s (60 atoms, 12 k-points) to 65 s (100 atoms, 12 k-points) on 16 vCPUs (AMD EPYC), summing to 2.7 min.", "r²SCAN single point with band energies, 3 runs (cell with vacuum): from 23 s (50 atoms, 36 k-points, bands at 17 k-points) to 2.6 min (100 atoms, 12 k-points, bands at 18 k-points) on 16 vCPUs (AMD EPYC), summing to 3.7 min.", "r²SCAN single point with band energies (10 atoms, 75 k-points, bands at 1 k-point): 4 s on 4 vCPUs (AMD EPYC).", "HSE06 single point with band energies (10 atoms, 75 k-points, bands at 3 k-points): 12 s on 16 vCPUs (AMD EPYC).", "HSE06 single point, 3 runs (cell with vacuum): from 1.8 min (30 atoms, 9 k-points) to 27 min (60 atoms, 6 k-points) on 16 vCPUs (AMD EPYC), summing to 32 min.", "Together these used 14 vCPU-hours.", "These runs were for 3 cuts of its faces together."]}}